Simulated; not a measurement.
{"formula": "LiCdF4", "space_group": "P-1", "property": "relaxed structure and formation energy", "method": {"name": "r²SCAN", "program": "dft", "known_error": "On oxides and halides in our tests, it missed measured formation enthalpies by 0.07 eV per atom and volumes by 1% on average. Its competing phases and elements may have used any of our builds. Put on one zero, their energies agreed within 0.13 meV per atom in nine of ten, but about one magnetic run in fifty ended in another state."}, "notes": ["The hull is built from a list of measured and predicted phases of these elements, in the same method. Most of those were relaxed by a learned potential and then loosely by DFT, which in a few left the potential's cell as it was.", "A label such as F1 counts that element's sites, in the structure's order.", "The formation energy is relative to bcc Li, hcp Cd and F₂ molecules.", "Our list of phases has no other structure of this formula, so none was compared.", "Where the moments lie on non-metals, the gap in r²SCAN can be far narrower than a hybrid functional's.", "r²SCAN can choose the wrong magnetic order, or give one to a crystal that really has none."], "caution": "Some of these results are doubtful; see the notes after them.", "structure": {"cell": {"a": 5.243, "b": 5.503, "c": 6.048, "alpha": 115.5, "beta": 108.82, "gamma": 96.65}, "sites": [["Li", "2i", 0.1381, 0.3971, 0.3127], ["Cd", "2i", 0.3358, 0.1481, 0.7613], ["F", "2i", 0.0175, 0.7239, 0.4569], ["F", "2i", 0.2295, 0.8819, 0.9564], ["F", "2i", 0.3475, 0.4783, 0.1434], ["F", "2i", 0.3628, 0.1229, 0.3528]], "relaxed_in": "r²SCAN", "before_relaxation": {"source": "a calculated one from the Alexandria database", "space_group": "P-1", "cell": {"a": 5.415, "b": 5.596, "c": 6.147, "alpha": 115.81, "beta": 110.38, "gamma": 95.89}, "sites": [["Li", "2i", 0.1351, 0.3937, 0.306], ["Cd", "2i", 0.3466, 0.1401, 0.7595], ["F", "2i", 0.0096, 0.7238, 0.4545], ["F", "2i", 0.2307, 0.8961, 0.9603], ["F", "2i", 0.332, 0.4825, 0.128], ["F", "2i", 0.3984, 0.1687, 0.3872]]}}, "values": {"formation_energy_eV_per_atom": -2.22, "energy_above_hull_meV_per_atom": 93, "cohesive_energy_eV_per_atom": 3.25, "band_gap_eV": 1.23, "gap_is_direct": false, "least_direct_gap_eV": 1.28, "density_g_per_cm3": 4.56, "volume_Å3_per_atom": 11.86, "magnetic_order": "ferromagnetic", "kind_of_order_is_decided_in_this_method": false, "net_moment_μB_per_formula_unit": 1.0, "dimensions_of_bonding": 3, "is_polar": false, "nearest_neighbours_Å": {"Li–F": 1.86, "F–F": 1.99, "Cd–F": 2.21}, "neighbours": {"Li": "5 F at 1.86 to 2.11 Å [distorted LiF₅ square pyramid]", "Cd": "8 F at 2.21 to 2.47 Å", "F1": "2 Li at 1.91 and 2.11 Å and 2 Cd at 2.24 and 2.28 Å", "F2": "1 Li at 1.96 Å and 2 Cd at 2.36 and 2.44 Å", "F3": "1 Li at 1.86 Å and 2 Cd at 2.21 and 2.22 Å", "F4": "1 F at 1.99 Å, 1 Li at 2.07 Å and 2 Cd at 2.36 and 2.47 Å"}, "shortest_distances_of_other_pairs_Å": {"Li–Li": 2.97, "Li–Cd": 3.43, "Cd–Cd": 3.45}, "lowest_mixture_of_other_formulas": [{"formula": "CdF2", "space_group": "Fm-3m", "share_of_atoms": 0.5, "formation_energy_eV_per_atom": -2.495, "structure_is_from": "the Materials Project"}, {"formula": "LiF", "space_group": "Fm-3m", "share_of_atoms": 0.333, "formation_energy_eV_per_atom": -3.171, "structure_is_from": "the Materials Project"}, {"formula": "F2", "space_group": "C2/c", "share_of_atoms": 0.167, "formation_energy_eV_per_atom": -0.048, "structure_is_from": "the Materials Project"}], "energy_above_that_mixture_meV_per_atom": 93}, "notes_on_the_results": {"notes": ["DFT reaches this structure both by itself and after a learned potential has taken the relaxation's first steps. No distortion of lower symmetry was looked for, except any that an order of spins or orbitals brings, so the crystal may be unstable against one.", "The lowest orders that were compared lie within 1 meV per magnetic atom of each other, so in this method the crystal would order only below about 10 K, if at all, unless other pairs of spins couple more strongly.", "Through its 5 F, Li shares edges with 1 Li and 2 Cd, and corners with 6 Cd. Through its 8 F, Cd shares edges with 2 Li and 4 Cd, and corners with 6 Li.", "The magnetic order is undecided, since the lowest states are too close to rank with confidence.", "The gap depends on the order: in r²SCAN and on the same k-points, another state, with opposed spins and no net moment, has a gap that is 0.11 eV wider.", "The band gap is indirect, from a point near k = (0.41, 0.03, −0.06) to a point near k = (0.1, 0.03, −0.33). Both edges of the gap belong to the minority spin. The least direct gap within one spin lies at the zone-boundary point k = (0.5, 0, 0). Here k is in the reciprocal axes of the conventional cell."]}, "run_times": {"relaxation_and_ground_state": ["The learned potential PET-MAD, first guess at the structure, which DFT may not use (12 atoms): 13 s on 4 vCPUs (AMD EPYC).", "r²SCAN single point, 6 runs (12 atoms): from 7 s (48 k-points, light settings) to 14 s (48 k-points, spin-polarised, light settings) on 4 vCPUs (Intel Xeon), summing to 69 s.", "r²SCAN single point, 17 runs (spin-polarised): from 5 s (24 atoms, 24 k-points, light settings) to 28 s (24 atoms, 144 k-points) on 16 vCPUs (Intel Xeon), summing to 3.0 min.", "r²SCAN relaxation, 3 runs (12 atoms, spin-polarised): from 9 s (64 k-points, 2 steps) to 2.5 min (336 k-points, 17 steps) on 16 vCPUs (Intel Xeon), summing to 2.8 min.", "r²SCAN single point, 4 runs (12 atoms, 48 k-points, spin-polarised, light settings): 20 to 37 s each on 4 vCPUs (Intel Xeon), summing to 1.8 min.", "r²SCAN single point, 14 runs (24 atoms, spin-polarised, light settings): from 10 s (24 k-points) to 51 s (32 k-points) on 16 vCPUs (Intel Xeon), summing to 4.2 min.", "r²SCAN single point with band energies, 3 runs (12 atoms, 288 k-points, spin-polarised): from 14 s (bands at 30 k-points) to 20 s (bands at 247 k-points) on 16 vCPUs (Intel Xeon), summing to 49 s.", "Together these used 3.1 vCPU-hours."]}}